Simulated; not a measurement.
{"formula": "Ca2InRuO6", "space_group": "C2/m", "property": "altermagnetism and spin splitting", "method": {"name": "r²SCAN", "program": "dft", "known_error": "Its classing of a given order agreed with a second analysis for all 137 antiferromagnets in our tests, so it is as sure as the calculated order and structure."}, "notes": ["These values belong to the calculated collinear order, which may well not be the real one, and another order would have others.", "In the calculated order, spins are opposed in half of the Ru–Ru pairs at 5.53 Å and in all at 5.59 Å. The real crystal's pattern can be another.", "The remaining notes are on the crystal's structure and ground state.", "r²SCAN can choose the wrong magnetic order, or give one to a crystal that really has none."], "caution": "The crystal's structure or ground state is in some doubt; see the notes after the results.", "values": {"is_altermagnet": false, "largest_spin_moment_within_a_sphere_μB": 1.59}, "structure": {"cell": {"a": 9.55, "b": 5.582, "c": 5.591, "beta": 124.46}, "sites": [["Ca", "4i", 0.2475, 0, 0.725], ["In", "2a", 0, 0, 0], ["Ru", "2d", 0, 0.5, 0.5], ["O", "4i", 0.2659, 0, 0.1557], ["O", "8j", 0.0629, 0.2578, 0.3263]], "relaxed_in": "r²SCAN", "starting_structure": "a calculated one, made by putting other elements into a structure from the Materials Project or the Crystallography Open Database and relaxing it with the learned potential PET-OMat"}, "ground_state": {"method": "r²SCAN", "program": "dft", "energy_above_hull_meV_per_atom": 28, "magnetic_order": "antiferromagnetic"}, "notes_on_the_results": {"notes": ["It isn't an altermagnet, since a translation takes one spin's atoms to the other's, which makes the two spins' bands the same at every k-point. None of the orders that were searched is one.", "The remaining notes are on the crystal's structure and ground state.", "Without a U, the gap in r²SCAN of a compound with moments on an open d shell can be several times too narrow.", "The ground state leaves out spin–orbit coupling, which is strong on Ru, and can change or remove the moments, and with them the order and any gap."]}}